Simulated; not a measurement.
{"formula": "Rh2IrO6", "space_group": "Pnnm", "property": "Mössbauer parameters", "of": {"nucleus": "193Ir"}, "method": {"name": "r²SCAN", "program": "dft", "known_error": "These runs use's own PAW data, which differ from the ground state's."}, "notes": ["Spin–orbit coupling is left out, which can move the gradients at and beside Ir. In our tests it moved some heavy elements' by next to nothing, and Bi's in Bi₂Se₃ by over half.", "Where the asymmetry is near 1, the signs and Vzz's axis say little."], "structure": {"cell": {"a": 4.306, "b": 5.299, "c": 8.533}, "sites": [["Rh", "4e", 0, 0, 0.1814], ["Ir", "2c", 0, 0.5, 0], ["O", "4g", 0.2122, 0.1636, 0], ["O", "8h", 0.234, 0.6713, 0.1616]], "relaxed_in": "r²SCAN", "starting_structure": "a calculated one from the Alexandria database"}, "values": {"sites": {"Ir": {"isomer_shift_mm_per_s": -0.22, "quadrupole_splitting_mm_per_s": -4.65, "Vzz_1e21_V_per_m2": -26.9, "asymmetry": 0.88, "Vzz_axis": "towards a neighbouring O"}}}, "ground_state": {"method": "r²SCAN", "program": "dft", "energy_above_hull_meV_per_atom": 98, "magnetic_order": "none"}, "notes_on_the_results": {"notes": ["The parameters are for atoms at rest. Velocities are for the γ ray of 73 keV. The splitting has the sign of eQVzz, for the ground level's tabulated quadrupole moment Q of +751 mb (Stone, IAEA, INDC(NDS)-0833, 2021).", "By Löwdin's projections in the DFT code, Ir's d orbitals hold 6.92 electrons, and dxy + dx²−y² − (dxz + dyz)/2 − dz² is −0.34, with z along the axis of Vzz. These counts move charge from anions to cations, so they compare only between sites with like neighbours, and to about 0.03 electron. A positive imbalance makes Vzz more positive, but uneven p orbitals, which aren't counted, often outweigh it.", "The isomer shift is against Ir metal, from the density at the nucleus by a straight line that is fitted to the measured shifts of 7 sites. So few sites make the known error itself unsure, and five of them are complex ions, which we calculated in salts of our own choice.", "The remaining notes are on the crystal's structure and ground state.", "The crystal lies 98 meV per atom above another structure of this formula, one built by analogy with a form of Rh₂OsO₆, in space group P4_2/mnm."]}, "run_times": {"this_property": ["r²SCAN single point with electric field gradients (18 atoms, 990 k-points): 3.2 min on 4 vCPUs (Intel Xeon).", "r²SCAN single point with electric field gradients on a coarser k-mesh as a check (18 atoms, 448 k-points): 79 s on 4 vCPUs (Intel Xeon).", "r²SCAN single point (18 atoms, 448 k-points): 24 s on 16 vCPUs (Intel Xeon).", "Together these used 25 vCPU-minutes."]}}